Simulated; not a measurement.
{"formula": "NaAlSi2O6", "space_group": "C2/c", "property": "phonon spectrum", "method": {"name": "harmonic phonons by finite displacements in r²SCAN", "program": "The DFT code for the forces and phonopy 4.13 for the interpolation, with our own scripts for the force constants and sums", "known_error": "In our tests of r²SCAN on insulators without moments, the highest optical frequency at Γ, without any longitudinal shift, was typically 1.3% from the measured one (91 crystals) and the entropy at 298 K 1.2% (62), with nine in ten within about 6 and 4%, but one soft polar mode was 30% too low."}, "notes": ["The force constants are from frozen waves at 9 distinct wavevectors, on a superlattice that is at least 12 Å across.", "The LO–TO splitting is from Born charges and ε∞ found by perturbation theory with r²SCAN.", "The optical frequencies at Γ are without the shift of the longitudinal modes.", "The sums over the modes are given whether or not the crystal survives to each temperature, and leave out anharmonicity and thermal expansion.", "An instability between the calculated wavevectors could be missed, as could a weak one to a uniform strain.", "The Debye temperature is that of a Debye spectrum with the same mean frequency, and can lie far from the usual one, which rests on the sound waves.", "The dispersion's lines are in the reciprocal axes of the conventional cell, and run from Γ up to the wave that doubles the primitive cell. A point with * is interpolated, which is least sure for the lowest branches, and can make a real mode imaginary. At ζ = 0 the longitudinal modes have their shift for that direction.", "Wavevectors q are in the reciprocal axes of the conventional cell.", "The remaining notes are on the crystal's structure and ground state.", "The gap in r²SCAN is typically 20 to 30% too narrow, by our tests."], "caution": "The crystal's structure or ground state is in some doubt; see the notes after the results.", "values": {"has_imaginary_modes": false, "highest_frequency_cm-1": 1185, "optical_frequencies_at_gamma_cm-1": [129, 141, 143, 175, 192, 204, 208, 223, 246, 252, 256, 256, 292, 293, 311, 314, 329, 331, 338, 342, 348, 366, 374, 386, 390, 395, 409, 418, 432, 437, 444, 477, 491, 518, 523, 526, 558, 571, 575, 589, 589, 661, 698, 750, 780, 854, 878, 887, 992, 992, 992, 1033, 1041, 1044, 1054, 1073, 1085], "highest_longitudinal_frequency_at_gamma_cm-1": 1185, "frequencies_at_zone_boundary_cm-1": {"q = (1, 0, 0)": [85, 124, 132, 151, 152, 171, 174, 199, 213, 219, 228, 231, 246, 254, 257, 279, 300, 306, 307, 327, 335, 337, 344, 347, 361, 370, 388, 405, 413, 420, 423, 452, 453, 456, 468, 488, 501, 519, 531, 546, 551, 560, 572, 628, 712, 718, 764, 767, 859, 892, 905, 988, 990, 1003, 1009, 1025, 1030, 1074, 1114, 1159], "q = (1/2, 1/2, 0)": [97, 108, 114, 135, 166, 166, 168, 184, 184, 213, 217, 235, 246, 265, 266, 276, 278, 304, 306, 314, 335, 338, 348, 356, 374, 376, 389, 408, 412, 416, 420, 439, 442, 454, 470, 496, 498, 516, 545, 563, 564, 576, 582, 622, 672, 709, 760, 774, 854, 897, 945, 961, 994, 994, 1013, 1033, 1065, 1071, 1092, 1156], "q = (1/2, 1/2, 1/2)": [100, 140, 155, 166, 166, 180, 186, 210, 219, 221, 235, 254, 259, 266, 271, 290, 305, 317, 319, 324, 337, 337, 344, 348, 360, 361, 382, 383, 395, 400, 414, 426, 459, 464, 469, 495, 505, 506, 535, 543, 592, 593, 603, 614, 696, 698, 723, 725, 866, 872, 938, 939, 1012, 1031, 1043, 1047, 1073, 1080, 1097, 1109], "q = (0, 0, 1/2)": [122, 122, 151, 151, 185, 185, 191, 191, 223, 223, 243, 243, 262, 262, 276, 276, 299, 299, 328, 328, 333, 333, 346, 346, 351, 351, 378, 378, 386, 386, 439, 439, 459, 459, 484, 484, 511, 511, 535, 535, 589, 589, 631, 631, 705, 705, 709, 709, 873, 873, 942, 942, 1025, 1025, 1034, 1034, 1071, 1071, 1109, 1109], "q = (1, 0, 1/2)": [144, 144, 162, 162, 185, 185, 208, 208, 228, 228, 243, 243, 258, 258, 283, 283, 288, 288, 322, 322, 333, 333, 345, 345, 371, 371, 378, 378, 388, 388, 444, 444, 469, 469, 476, 476, 525, 525, 531, 531, 581, 581, 605, 605, 674, 674, 738, 738, 873, 873, 936, 936, 1005, 1005, 1061, 1061, 1085, 1085, 1095, 1095]}, "dispersion_cm-1": {"(ζ, 0, 0)": {"ζ = 0": [0, 0, 0, 129, 141, 151, 176, 192, 204, 208, 223, 246, 254, 256, 256, 293, 293, 311, 314, 329, 331, 338, 342, 366, 374, 382, 386, 390, 396, 409, 418, 432, 437, 471, 487, 491, 518, 523, 526, 558, 571, 575, 589, 628, 666, 698, 750, 780, 854, 887, 974, 992, 992, 998, 1033, 1041, 1044, 1073, 1085, 1110], "ζ = 1/2*": [82, 92, 119, 141, 143, 170, 172, 173, 202, 208, 216, 240, 245, 260, 269, 284, 295, 298, 300, 320, 336, 340, 358, 359, 370, 380, 392, 404, 405, 417, 421, 434, 436, 468, 477, 491, 505, 522, 533, 553, 560, 576, 582, 607, 684, 719, 756, 776, 854, 898, 944, 981, 992, 1001, 1013, 1032, 1041, 1073, 1102, 1139], "ζ = 1": [85, 124, 132, 151, 152, 171, 174, 199, 213, 219, 228, 231, 246, 254, 257, 279, 300, 306, 307, 327, 335, 337, 344, 347, 361, 370, 388, 405, 413, 420, 423, 452, 453, 456, 468, 488, 501, 519, 531, 546, 551, 560, 572, 628, 712, 718, 764, 767, 859, 892, 905, 988, 990, 1003, 1009, 1025, 1030, 1074, 1114, 1159]}, "(0, ζ, 0)": {"ζ = 0": [0, 0, 0, 129, 141, 143, 175, 192, 204, 208, 223, 250, 252, 256, 270, 292, 293, 311, 315, 329, 331, 338, 342, 348, 366, 374, 386, 390, 395, 409, 418, 437, 444, 446, 477, 518, 523, 526, 548, 558, 575, 589, 589, 632, 661, 698, 753, 780, 864, 878, 887, 992, 992, 992, 1033, 1041, 1054, 1057, 1085, 1185], "ζ = 1/2*": [69, 103, 135, 136, 150, 160, 173, 188, 196, 215, 218, 231, 249, 256, 264, 270, 297, 304, 316, 323, 330, 335, 341, 354, 358, 381, 393, 403, 416, 418, 432, 434, 435, 442, 485, 490, 513, 520, 538, 547, 565, 577, 582, 632, 689, 706, 758, 774, 861, 882, 896, 989, 992, 1000, 1021, 1039, 1039, 1080, 1083, 1176], "ζ = 1": [85, 124, 132, 151, 152, 171, 174, 199, 213, 219, 228, 231, 246, 254, 257, 279, 300, 306, 307, 327, 335, 337, 344, 347, 361, 370, 388, 405, 413, 420, 423, 452, 453, 456, 468, 488, 501, 519, 531, 546, 551, 560, 572, 628, 712, 718, 764, 767, 859, 892, 905, 988, 990, 1003, 1009, 1025, 1030, 1074, 1114, 1159]}, "(0, 0, ζ)": {"ζ = 0": [0, 0, 0, 129, 141, 144, 176, 192, 204, 208, 223, 246, 256, 256, 262, 292, 293, 311, 314, 329, 334, 338, 342, 349, 366, 374, 386, 390, 399, 409, 418, 432, 437, 461, 491, 518, 523, 526, 558, 571, 575, 589, 589, 608, 663, 698, 750, 780, 854, 887, 889, 992, 992, 1033, 1041, 1044, 1046, 1073, 1085, 1132], "ζ = 1/4": [77, 86, 133, 137, 151, 188, 196, 206, 214, 219, 225, 229, 245, 261, 264, 283, 295, 304, 314, 319, 322, 337, 340, 351, 365, 372, 378, 382, 396, 416, 421, 436, 441, 470, 471, 513, 514, 525, 547, 551, 578, 595, 602, 628, 665, 697, 738, 753, 864, 883, 905, 978, 1006, 1029, 1037, 1038, 1062, 1078, 1086, 1127], "ζ = 1/2": [122, 122, 151, 151, 185, 185, 191, 191, 223, 223, 243, 243, 262, 262, 276, 276, 299, 299, 328, 328, 333, 333, 346, 346, 351, 351, 378, 378, 386, 386, 439, 439, 459, 459, 484, 484, 511, 511, 535, 535, 589, 589, 631, 631, 705, 705, 709, 709, 873, 873, 942, 942, 1025, 1025, 1034, 1034, 1071, 1071, 1109, 1109]}}, "density_of_states": {"bin_width_cm-1": 100, "percent_of_modes": [1, 12, 16, 18, 13, 11, 4, 5, 3, 4, 11, 2]}, "mean_frequency_cm-1": 505, "mean_frequency_by_element_cm-1": {"Na": 214, "Al": 403, "Si": 602, "O": 538}, "debye_temperature_of_the_mean_frequency_K": 969, "widest_gap_cm-1": 73, "branch_groups": [{"branches": 44, "range_cm-1": [0, 636], "kinetic_energy_percent": {"O": 59, "Si": 15, "Na": 14, "Al": 13}}, {"branches": 4, "range_cm-1": [659, 780], "kinetic_energy_percent": {"Si": 53, "O": 43}}, {"branches": 12, "range_cm-1": [853, 1185], "kinetic_energy_percent": {"O": 71, "Si": 28}}], "zero_point_energy_meV_per_atom": 93.9, "vibrational_free_energy_meV_per_atom": {"50 K": 94, "100 K": 93, "200 K": 88, "298 K": 78, "600 K": 14, "1000 K": -122}, "vibrational_entropy_J_per_K_mol_atoms": {"50 K": 0.3, "100 K": 2.2, "200 K": 7.7, "298 K": 13.2, "600 K": 26.5, "1000 K": 38.1}, "isochoric_heat_capacity_J_per_K_mol_atoms": {"50 K": 1.1, "100 K": 4.8, "200 K": 11.6, "298 K": 15.9, "600 K": 21.6, "1000 K": 23.6}, "isochoric_specific_heat_at_298_K_J_per_g_K": 0.787, "mean_on_site_force_constant_N_per_m": {"Na": 70, "Al": 293, "Si": 760, "O": 356}, "rms_displacement_along_one_axis_at_298_K_Å": {"Na": 0.101, "Al": 0.061, "Si": 0.057, "O": 0.073}, "rms_displacement_along_one_axis_at_0_K_Å": {"Na": 0.062, "Al": 0.043, "Si": 0.039, "O": 0.053}, "rms_displacement_by_axis_at_298_K_Å": {"Na": {"a": 0.124, "b": 0.085, "c": 0.103}, "Al": {"a": 0.062, "b": 0.061, "c": 0.062}, "Si": {"a": 0.056, "b": 0.058, "c": 0.057}, "O": {"a": 0.072, "b": 0.075, "c": 0.074}}}, "measured": ["The measured heat capacity is 15.99 J/(K·mol of atoms), at 298 K (assessed by Robie and Hemingway, U.S. Geological Survey Bulletin 2131, 1995).", "The measured standard entropy is 13.35 J/(K·mol of atoms), at 298 K (assessed by Robie and Hemingway, U.S. Geological Survey Bulletin 2131, 1995).", "A measured heat capacity is at constant pressure, and so tends to lie above one at constant volume. It also includes any share of the spins and of the conduction electrons.", "A measured entropy includes any share of the spins and of the conduction electrons, and what expansion adds, which a value at a fixed volume leaves out.", "Measured: Debye temperature 719 K (jadeite, from elastic constants).", "Measured: Debye temperature 768 K (single crystal, from elastic constants, mean sound speed from measured single-crystal elastic constants).", "Measured: heat capacity 159.9 J/(mol K) (298.15 K, evaluated compilation).", "Measured: heat capacity 160 J/(mol K) (jadeite, 298 K).", "Measured: standard entropy 133.5 J/(mol K) (298.15 K, evaluated compilation).", "Measured: standard entropy 133.5 J/(mol K) (jadeite, 298 K, calorimetry)."], "structure": {"cell": {"a": 9.431, "b": 8.562, "c": 5.228, "beta": 107.63}, "sites": [["Na", "4e", 0, 0.1995, 0.25], ["Al", "4e", 0, 0.5936, 0.25], ["Si", "8f", 0.2093, 0.0936, 0.7716], ["O", "8f", 0.1092, 0.4237, 0.1284], ["O", "8f", 0.1385, 0.2635, 0.7055], ["O", "8f", 0.1463, 0.0075, 0.9935]], "relaxed_in": "r²SCAN", "starting_structure": "a measured one from the Crystallography Open Database"}, "ground_state": {"method": "r²SCAN", "program": "dft", "energy_above_hull_meV_per_atom": 0, "magnetic_order": "none"}, "notes_on_the_results": {"notes": ["The zone's boundary is listed only where a wave doubles the cell. The softest mode there has 56% of its kinetic energy on O, 23% on Na and 16% on Si. O moves furthest.", "The remaining notes are on the crystal's structure and ground state.", "Learned potentials relaxed some other structures of this formula and put them higher, and DFT didn't calculate them, so one may still be lower."]}, "run_times": {"this_property": ["r²SCAN single point, 33 runs (20 atoms, 64 k-points): 21 to 39 s each on 4 vCPUs (Intel Xeon), summing to 18 min.", "r²SCAN single point, 168 runs: from 8 s (40 atoms, 32 k-points) to 76 s (80 atoms, 16 k-points) on 16 vCPUs, summing to 64 min.", "r²SCAN DFPT permittivity and Born charges with their ground state (20 atoms, 48 k-points, further k-points of its own for the field's response): 12 s on 16 vCPUs (AMD EPYC).", "phonopy, phonon spectrum and thermal properties from given force constants (20 atoms): 9 s on 4 vCPUs (AMD EPYC).", "phonopy, phonon density of states from given force constants (20 atoms): 4 s on 4 vCPUs (AMD EPYC).", "phonopy, phonon dispersion from given force constants (20 atoms): 2 s on 4 vCPUs (AMD EPYC).", "Together these used 18 vCPU-hours."]}}